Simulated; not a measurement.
{"formula": "Ca2YGaTe5", "space_group": "Cmc2_1", "property": "surface energy and band edges", "of": {"face": "(0 0 1)", "terminations": ["Ca, with Te at 0.80 Å beneath it as cut", "Te, with Ga at 1.00 Å, Te at 1.96 Å and Y at 2.23 Å beneath it as cut"]}, "method": {"name": "r²SCAN+rVV10 on a slab", "program": "dft"}, "notes": ["The cut breaks 9.6 Ca–Te (3.24 to 3.47 Å) and 2.4 Ga–Te (2.55 Å) bonds per nm², besides 2.4 Ca–Te (3.77 Å) contacts, for the two new faces together.", "The slab's two sides differ, so its energy and stress are their means, and any pair of numbers is in the order of the terminations.", "The slab is bare and stoichiometric. A learned potential (PET-OMat) chose its cut.", "The values leave out spin–orbit coupling.", "The remaining notes are on the crystal's structure and ground state.", "Without spin–orbit coupling, a narrow gap in r²SCAN+rVV10 of a compound of Sb, Te, Hg or Tl can be too wide as well as too narrow.", "With spin–orbit coupling a gap in r²SCAN+rVV10 is usually too narrow, so it needn't be nearer the real one than the gap without."], "caution": "Some of these results are doubtful; see the notes after them.", "structure": {"cell": {"a": 4.25, "b": 19.561, "c": 13.412}, "sites": [["Ca", "4a", 0, 0.1188, 0], ["Ca", "4a", 0, 0.1238, 0.3533], ["Y", "4a", 0, 0.2031, 0.6539], ["Ga", "4a", 0, 0.4416, 0.2454], ["Te", "4a", 0, 0.0417, 0.6297], ["Te", "4a", 0, 0.2933, 0.9949], ["Te", "4a", 0, 0.3151, 0.32], ["Te", "4a", 0, 0.3569, 0.6736], ["Te", "4a", 0, 0.4964, 0.9129]], "relaxed_in": "r²SCAN+rVV10", "starting_structure": "a calculated one from the Alexandria database", "slab": {"atoms": 36, "thickness_A": 26.8, "surface_cell": {"a": 4.25, "b": 10.01, "gamma": 77.7}}}, "values": {"mean_surface_energy_J_per_m2": null, "ionisation_energy_eV": null, "electron_affinity_eV": null}, "ground_state": {"method": "r²SCAN+rVV10", "program": "dft", "energy_above_hull_meV_per_atom": 52, "magnetic_order": "none"}, "notes_on_the_results": {"notes": ["As cut, the slab has an electric field inside, from a polar cut or from charge that passes between its sides, and it wasn't relaxed. Another termination of this face needn't have one. Such a field tilts a slab's levels, and makes its energy depend on its thickness. So its figures are unreliable, and none is given as a value."], "on_the_method": {"known_error": "None applies, since it gives no value."}}, "run_times": {"this_property": ["The learned potential PET-OMat, first guess at the structure, which DFT may not use (18 atoms): 9 s on 4 vCPUs (AMD EPYC).", "The learned potential PET-OMat, screening and relaxations of candidate slabs, 5 runs (at most 128 atoms): from 45 s (1 face) to 6.9 min (15 faces) on 16 vCPUs, summing to 12 min.", "r²SCAN+rVV10 relaxation in a fixed cell, 6 runs (cell with vacuum): from 74 s (90 atoms, 2 k-points, 6 steps) to 17 min (144 atoms, 4 k-points, 9 steps) on 16 vCPUs, summing to 34 min.", "r²SCAN+rVV10 single point, 25 runs: from 19 s (18 atoms, 96 k-points) to 19 min (108 atoms, 18 k-points, cell with vacuum) on 16 vCPUs, summing to 1.7 h.", "r²SCAN+rVV10 single point, 3 runs (18 atoms): from 56 s (20 k-points) to 76 s (40 k-points) on 4 vCPUs (Intel Xeon), summing to 3.4 min.", "r²SCAN+rVV10 single point with band energies, 3 runs (cell with vacuum): from 7.7 min (54 atoms, 21 k-points, bands at 21 k-points) to 21 min (144 atoms, 6 k-points, bands at 9 k-points) on 16 vCPUs, summing to 40 min.", "r²SCAN+rVV10 single point with band energies, 2 runs (18 atoms, bands at 1 k-point): 49 s (20 k-points) and 72 s (40 k-points) on 4 vCPUs (Intel Xeon).", "HSE06 single point with band energies (18 atoms, 24 k-points, bands at 1 k-point): 35 s on 32 vCPUs (Intel Xeon).", "HSE06 single point, 2 runs (cell with vacuum): 5.0 min (36 atoms, 8 k-points) and 7.8 min (90 atoms, 2 k-points) on 16 vCPUs (Intel Xeon).", "Together these used 55 vCPU-hours.", "These runs were for 9 cuts of its faces together."]}}